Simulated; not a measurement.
{"formula": "CaTaIr", "space_group": "P4/nmm", "property": "Bader charges", "method": {"name": "r²SCAN, with Bader's analysis of the density", "program": "our DFT code", "known_error": "In our tests on over 100 crystals, our DFT code's and VASP's mean charges of an element differed by 0.01 e in the median, and by about 0.3 e at most, in perchlorates, where our DFT code's match a calculation with all the electrons."}, "notes": ["A Bader charge is not an oxidation state: in a salt it's usually smaller, and in an alloy it also counts how the atoms share the space.", "Our own script averages the atoms' charges, and gives any maximum of the density on a bond between two like atoms of a non-metal or metalloid to those atoms.", "Electrons between the atoms, as in an electride, count as an atom's unless the density has a maximum there.", "The values leave out spin–orbit coupling."], "values": {"mean_charges_e": {"Ca": 1.37, "Ta": 1.19, "Ir": -2.56}, "mean_basin_volumes_Å3": {"Ca": 15.9, "Ta": 16.7, "Ir": 37.8}}, "structure": {"origin_choice": 2, "cell": {"a": 4.476, "c": 7.026}, "sites": [["Ca", "2c", 0.25, 0.25, 0.3629], ["Ta", "2a", 0.75, 0.25, 0], ["Ir", "2c", 0.25, 0.25, 0.8233]], "relaxed_in": "r²SCAN", "starting_structure": "a calculated one from the Alexandria database"}, "ground_state": {"method": "r²SCAN", "program": "our DFT code", "energy_above_hull_meV_per_atom": 13, "magnetic_order": "none"}, "run_times": {"this_property": ["Our DFT code, r²SCAN single point with Bader charges (6 atoms, 640 k-points): 16 s on 4 vCPUs (AMD EPYC)."]}}